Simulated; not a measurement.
{"formula": "Rb3Y2NpSe6", "space_group": "C2/m", "property": "Bader charges", "method": {"name": "r²SCAN+rVV10, with Bader's analysis of the density", "program": "our DFT code", "known_error": "In our tests on over 100 crystals, our DFT code's and VASP's mean charges of an element differed by 0.01 e in the median, and by about 0.3 e at most, in perchlorates, where our DFT code's match a calculation with all the electrons."}, "notes": ["A Bader charge is not an oxidation state: in a salt it's usually smaller, and in an alloy it also counts how the atoms share the space.", "Our own script averages the atoms' charges, and gives any maximum of the density on a bond between two like atoms of a non-metal or metalloid to those atoms.", "The values leave out spin–orbit coupling.", "The remaining notes are on the crystal's structure and ground state.", "A partly filled 5f shell has several states in r²SCAN, and a calculation can end in one that is up to 0.1 eV per atom above the lowest, with another gap and another ranking of the magnetic orders.", "The ground state's moments on neptunium are the spins alone, without the orbital moments that spin–orbit coupling brings. The real moments on neptunium, and their order, may be quite different, or they may vanish.", "r²SCAN puts the filled 5f levels of neptunium too high and the empty ones too low, so the real gap may be much wider than r²SCAN's.", "With spin–orbit coupling a gap in r²SCAN+rVV10 is usually too narrow, so it needn't be nearer the real one than the gap without.", "r²SCAN+rVV10 can choose the wrong magnetic order, or give one to a crystal that really has none."], "caution": "The crystal's structure or ground state is in some doubt; see the notes after the results.", "structure": {"cell": {"a": 7.349, "b": 12.741, "c": 8.271, "beta": 107.29}, "sites": [["Rb", "2a", 0, 0, 0], ["Rb", "4g", 0, 0.3346, 0], ["Y", "4h", 0, 0.1671, 0.5], ["Np", "2d", 0, 0.5, 0.5], ["Se", "4i", 0.2266, 0, 0.6988], ["Se", "8j", 0.2361, 0.3298, 0.6992]], "relaxed_in": "r²SCAN+rVV10", "starting_structure": "a calculated one from the Alexandria database"}, "values": {"mean_charges_e": {"Rb": 0.79, "Y": 1.98, "Np": 1.81, "Se": -1.35}, "mean_basin_volumes_Å3": {"Rb": 28.3, "Y": 15.5, "Np": 22.3, "Se": 38.6}}, "ground_state": {"method": "r²SCAN+rVV10", "program": "our DFT code", "energy_above_hull_meV_per_atom": 2, "magnetic_order": "antiferromagnetic", "kind_of_order_is_decided_in_this_method": false}, "notes_on_the_results": {"notes": ["The remaining notes are on the crystal's structure and ground state.", "The ground state's band edges weren't searched for again with spin–orbit coupling, so its gap with that may be too wide."]}, "run_times": {"this_property": ["Our DFT code, r²SCAN+rVV10 single point with Bader charges (24 atoms, 72 k-points, spin-polarised): 4.0 min on 16 vCPUs (Intel Xeon)."]}}